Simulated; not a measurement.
{"formula": "RbAu4TlP2", "space_group": "I-4", "property": "refractive index and optical absorption", "method": {"name": "r²SCAN with spin–orbit coupling, by independent particles, with the shift that would give HSE06's gap without the coupling, and without excitons, local fields or phonons", "program": "dft", "known_error": "In our tests it missed 15 measured gaps of compounds of Tl, Pb or Bi by 0.4 eV on average, mostly too low, and eight refractive indices were 4% too high."}, "notes": ["Each transition is smeared by 0.1 eV, which limits how well an onset is placed.", "The remaining notes are on the crystal's structure and ground state.", "Without spin–orbit coupling, a narrow gap in r²SCAN+rVV10 of a compound of Sb, Te, Hg or Tl can be too wide as well as too narrow.", "With spin–orbit coupling a gap in r²SCAN+rVV10 is usually too narrow, so it needn't be nearer the real one than the gap without."], "values": {"refractive_index_at_long_wavelengths": 3.5, "electronic_permittivity": 12.3, "refractive_index_at_589_nm": 3.59, "refractive_index_at_589_nm_by_polarisation": {"across c": 4.03, "along c": 2.87}, "birefringence_at_long_wavelengths": 0.655, "birefringence_at_589_nm": 1.163, "abbe_number": null, "onset_of_direct_absorption_at_1_per_μm_eV": 1.39, "onset_above_band_gap_eV": 0.3, "onset_of_direct_absorption_at_10_per_μm_eV": 1.54, "direct_absorption_at_589_nm_per_μm": 47, "efficiency_of_an_ideal_solar_cell_0.5_μm_thick_by_direct_absorption_percent": 24.2}, "structure": {"cell": {"a": 5.598, "c": 14.554}, "sites": [["Rb", "2a", 0, 0, 0], ["Au", "8g", 0.073, 0.2442, 0.6283], ["Tl", "2c", 0, 0.5, 0.25], ["P", "2b", 0, 0, 0.5], ["P", "2d", 0, 0.5, 0.75]], "relaxed_in": "r²SCAN+rVV10", "starting_structure": "a calculated one from the Open Quantum Materials Database"}, "ground_state": {"method": "r²SCAN+rVV10", "program": "dft", "energy_above_hull_meV_per_atom": 107, "magnetic_order": "none"}, "notes_on_the_results": {"notes": ["Every transition is moved up by 0.37 eV, which without the coupling would make the least direct gap 1.61 eV, as in HSE06. The coupling narrows r²SCAN's least direct gap by 0.24 eV, to 1.00 eV, which the shift makes 1.37 eV. It narrows r²SCAN's band gap by 0.29 eV, and the same change turns the 1.37 eV in HSE06 into 1.09 eV.", "Some polarisation reaches 1 per μm at 1.37 eV, and at 1.46 eV all of them do, a spread of 0.10 eV. By axis, it is first reached at 1.46 eV across c and 1.37 eV along c.", "Up to 8 eV, the mean ε₂, smoothed by 0.1 eV, has a peak of 18 at 1.9 eV.", "Light of 589 nm lies above the direct gap, so the index there is the real part of a complex one, which we haven't tested and which can change fast with the wavelength. The mean index doesn't rise from 656 nm to 486, where it is 4.46 and 3.10, so it has no Abbe number.", "Sunlight (AM1.5G) offers 44.4 mA/cm² above the band gap of 1.09 eV, of which a film 500 nm thick on a mirror, with no reflection at its front, absorbs 33.3 by direct transitions. With only the radiative loss of a perfect absorber with that gap, a film's efficiency would be 24.2%.", "Without the coupling, by the same functional and shift, absorption would reach 1 per μm at 1.61 eV, which is 0.24 eV above its band gap of 1.37 eV; at 589 nm the absorption would be 39 per μm and the index 3.96; a film's efficiency would be 24.8%."]}, "run_times": {"this_property": ["r²SCAN single point, 2 runs (8 atoms): 5 s (36 k-points) and 9 s (200 k-points) on 4 vCPUs (AMD EPYC).", "r²SCAN single point with band energies, 3 runs (8 atoms, 36 k-points): from 16 s (bands at 21 k-points) to 29 s (bands at 68 k-points) on 4 vCPUs (Intel Xeon), summing to 63 s.", "HSE06 single point with band energies, 2 runs (8 atoms, 75 k-points): 22 s (bands at 1 k-point) and 55 s (bands at 6 k-points) on 16 vCPUs (Intel Xeon).", "r²SCAN+SOC single point with band energies (8 atoms, 36 k-points, with a search for the band edges over many further k-points): 6 s on 16 vCPUs (AMD EPYC).", "r²SCAN+SOC single point with independent-particle optics (8 atoms, 147 k-points, 3,969-point k-mesh for the optics, 190 bands): 18 min on 16 vCPUs (Intel Xeon).", "r²SCAN single point with independent-particle optics (8 atoms, 147 k-points, 3,969-point k-mesh for the optics, 95 bands): 2.4 min on 16 vCPUs (Intel Xeon).", "r²SCAN single point with independent-particle optics (8 atoms, 75 k-points, 95 bands, k·p interpolation between the k-points): 54 s on 4 vCPUs (Intel Xeon).", "Together these used 5.8 vCPU-hours."]}}